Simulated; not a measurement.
{"formula": "SrMg3TiN4", "space_group": "I4_1/a", "property": "point defect", "of": {"defect": "N vacancy", "site": ["N", "16f", 0.0758, 0.0759, 0.6864]}, "method": {"name": "r²SCAN supercell at one k-point, searched from several starting structures in PBEsol, corrected for its size, and set against HSE06's band edges", "program": "VASP 6.6.1, with our DFT code for the band edges and the permittivity, and pydefect 0.10.1 for the correction", "known_error": "Seven anion vacancies' levels were 0.6 eV from measured ones on average; formation energies were 0.5 eV off for Schottky and Frenkel pairs, nearly all in halides, and a like calculation of neutral oxygen vacancies was 0.8 eV off."}, "notes": ["The remaining notes are on the crystal's structure and ground state.", "The gap in r²SCAN is typically 20 to 30% too narrow, by our tests."], "caution": "Some of these results are doubtful; see the notes after them.", "structure": {"origin_choice": 2, "cell": {"a": 11.845, "c": 13.731}, "sites": [["Sr", "16f", 0.2446, 0.0042, 0.3155], ["Mg", "16f", 0.0158, 0.4021, 0.8177], ["Mg", "16f", 0.023, 0.4083, 0.5596], ["Mg", "16f", 0.0237, 0.4078, 0.0626], ["Ti", "16f", 0.0273, 0.4205, 0.31], ["N", "16f", 0.0631, 0.0862, 0.4276], ["N", "16f", 0.0657, 0.0787, 0.1943], ["N", "16f", 0.0758, 0.0759, 0.6864], ["N", "16f", 0.0848, 0.0837, 0.9422]], "relaxed_in": "r²SCAN", "starting_structure": "a guess, made by putting other elements into another crystal's structure, and relaxing or resizing it with learned potentials"}, "values": {"host_band_gap_eV": 3.59, "stable_charges": [3, 2, 1, 0, -1], "transition_levels": [{"charges": "+3/+2", "above_valence_band_eV": 0.65, "below_conduction_band_eV": 2.95}, {"charges": "+2/+1", "above_valence_band_eV": 1.38, "below_conduction_band_eV": 2.22}, {"charges": "+1/0", "above_valence_band_eV": 2.4, "below_conduction_band_eV": 1.19}, {"charges": "0/-1", "above_valence_band_eV": 2.98, "below_conduction_band_eV": 0.61}], "formation_energy_with_fermi_level_at_valence_band_top_eV": {"+3": -2.94, "+2": -2.3, "+1": -0.92, "0": 1.48, "-1": 4.46}, "formation_energy_with_fermi_level_in_mid_gap_eV": 0.88, "growth_for_these_energies": {"favours_the_defect": "most", "chemical_potentials_from_elements_at_0_K_eV": {"N": -2.37}, "in_equilibrium_with": ["solid SrMg₂ from the Materials Project", "solid Sr₆Mg₂₃ from the Materials Project", "solid MgTi₅N₆ from Alexandria"]}, "opposite_growth": {"chemical_potentials_from_elements_at_0_K_eV": {"N": -1.03}, "in_equilibrium_with": ["N₂ gas at 1000 K and 1 bar"], "adds_to_formation_energy_eV": 1.34}, "unpaired_electrons": {"+3": 0, "+2": 1, "+1": 0, "0": 1, "-1": 0}, "capture_of_a_carrier": {"charge_before": 2, "captures": "electron", "zero_phonon_line_eV": 2.22, "relaxation_energy_eV": 0.78, "mean_phonon_energy_meV": 43, "huang_rhys_factor": null, "classical_barrier_to_nonradiative_capture_eV": 0.67, "emission_peak_if_radiative_eV": 1.44, "emission_width_at_300_K_eV": 0.52}}, "ground_state": {"method": "r²SCAN", "program": "our DFT code", "energy_above_hull_meV_per_atom": 0, "magnetic_order": "none"}, "notes_on_the_results": {"notes": ["Charges from +3 to −1 were calculated, in a supercell of 72 atoms whose images lie 10.8 Å apart. There, at one mean-value k-point, away from Γ, VASP relaxed 14 defect structures with PBEsol, and then, with r²SCAN, the best at each charge that the defect held. A relaxation stops, often at its first step in the second functional, once it is predicted to gain under 4 meV more in the first or 8 meV in the second, and that gain is counted. One that runs out of steps may have up to 50 meV left. The size correction (after Kumagai and Oba) uses a static permittivity of 15 to 22 by axis. Of three sites it is on the one that is lowest at a charge of +3, by 0.67 and 1.11 eV in PBEsol. Its other charges were started only there, and on another site its levels may differ. Of the four sites that N has, only three were calculated.", "Aligned by the mean electrostatic potential, HSE06's valence-band top lies 0.51 eV below r²SCAN's, and its conduction-band bottom 0.03 eV above r²SCAN's, whose gap is 3.06 eV with the supercell's settings. Unless it is said below, a deep level stays put while those edges move, so its depth changes by that edge's shift.", "At a charge of +3, one N atom nearby moves 1.0 Å towards the site, and then has 2 Ti at 1.93 to 2.02 Å and 2 Mg at 2.05 Å. At a charge of +2, with one unpaired electron, one N atom nearby moves 1.0 Å towards the site, and then has 2 Ti at 1.93 to 2.03 Å and 2 Mg at 2.05 Å. At a charge of +1, its nearest Ti (at first 1.93 Å away) moves about 0.1 Å outwards, and its 3 nearest Mg (at first 2.04 to 2.12 Å away) move about 0.05 Å outwards. At a charge of 0, with one unpaired electron and 62% of the atoms' spin on one Ti, its nearest Ti (at first 1.93 Å away) moves about 0.3 Å outwards, and its 3 nearest Mg (at first 2.04 to 2.12 Å away) move by under 0.05 Å on average. At a charge of −1, its nearest Ti (at first 1.93 Å away) moves about 0.4 Å outwards, and its 3 nearest Mg (at first 2.04 to 2.12 Å away) move about 0.05 Å inwards.", "At a charge of +2 the defect can capture an electron from the conduction-band bottom, which frees 2.22 eV. The atoms then move, by 7.0 amu^½ Å in mass-weighted distance, and give 0.78 eV to phonons, so the emission peaks at 1.44 eV. Of that relaxation, 0.21 eV is the correction for the cell's size, mostly for the ions' polarisation beyond it. The motion and its forces are only those within the cell. By the forces that set off that motion, the phonons' mean energy is 43 meV, and so the Huang–Rhys factor is 18. That makes the band 0.43 eV wide at half its height in the cold, and 0.52 eV at 300 K. The two states' parabolas cross 0.67 eV up, which is the classical barrier to capture without light. Any error in HSE06's gap passes into these energies. Stiff modes rule the phonons' mean energy, and far softer ones the atoms' motion, so that Huang–Rhys factor can't be trusted. In our tests in GaN, this method's emission peaks were 0.15 to 0.9 eV too low.", "N₂ is taken as no richer than at 1000 K and 1 bar, and all else is at 0 K. With the Fermi level less than 1.15 eV above the valence-band top its energy is below zero, so it would form until it had pushed the Fermi level back.", "Only the nearest neighbours are listed, so longer bonds may be left out. HSE06 often makes so wide a gap too narrow, by a few tenths of an eV or, in the widest, by over 2 eV, so levels may lie further from one edge or both than is given, and one just inside the true gap may be missed. The edges' error also passes into the formation energies of charged states, and of those with a shallow or localised carrier."]}, "run_times": {"this_property": ["Our DFT code, r²SCAN single point (72 atoms, 16 k-points): 14 s on 16 vCPUs (Intel Xeon).", "Our DFT code, HSE06 single point with band energies (72 atoms, 2×2×2 k-mesh, bands at 2 k-points): 4.5 min on 32 vCPUs (Intel Xeon).", "Our DFT code, r²SCAN single point with band energies (72 atoms, 3×3×3 k-mesh, bands at 4 k-points): 13 s on 16 vCPUs (AMD EPYC).", "Our DFT code, r²SCAN DFPT Γ-point phonons, permittivity and Born charges with their ground state (72 atoms, 16 k-points, further k-points of its own for the field's response): 10 min on 16 vCPUs (Intel Xeon).", "pydefect, finite-size charge corrections, 17 runs: 2 to 3 s each on 4 vCPUs (AMD EPYC), summing to 36 s.", "Its runs, timed or not, include those on the perfect crystal, and any on an element, but not those behind its hull of competing phases."]}}